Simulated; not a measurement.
{"formula": "Rb2AgAs3Se6", "space_group": "P2_1/c", "property": "point defect", "of": {"defect": "N on Se's site", "site": ["Se", "4e", 0.2241, 0.1051, 0.9182]}, "method": {"name": "HSE06 supercell at one k-point, with the atoms held where r²SCAN+rVV10 left them after a search in PBEsol, and corrected for its size", "program": "VASP 6.6.1, with our DFT code for the band gap and the permittivities, and pydefect 0.10.1 for the correction"}, "notes": ["Only the nearest neighbours are listed, so longer bonds may be left out.", "The remaining notes are on the crystal's structure and ground state.", "r²SCAN+rVV10 puts Cu's and Ag's filled d levels too high, so such a compound's gap is typically 0.6 to 1.1 eV too narrow, and can close."], "caution": "Some of these results are doubtful; see the notes after them.", "values": {"host_band_gap_eV": 2.14, "stable_charges": [0, -1], "transition_levels": [{"charges": "0/-1", "above_valence_band_eV": 0.51, "below_conduction_band_eV": 1.63}]}, "structure": {"cell": {"a": 12.712, "b": 7.702, "c": 18.233, "beta": 128.44}, "sites": [["Rb", "4e", 0.0799, 0.1105, 0.2328], ["Rb", "4e", 0.2763, 0.6299, 0.6104], ["Ag", "4e", 0.0285, 0.0057, 0.425], ["As", "4e", 0.2811, 0.0905, 0.6541], ["As", "4e", 0.3399, 0.5442, 0.3684], ["As", "4e", 0.3898, 0.1613, 0.5065], ["Se", "4e", 0.0858, 0.2358, 0.0505], ["Se", "4e", 0.1578, 0.6783, 0.231], ["Se", "4e", 0.2241, 0.1051, 0.9182], ["Se", "4e", 0.2531, 0.5832, 0.9567], ["Se", "4e", 0.3855, 0.2113, 0.8086], ["Se", "4e", 0.4567, 0.2354, 0.6606]], "relaxed_in": "r²SCAN+rVV10", "starting_structure": "a measured one from the Crystallography Open Database"}, "ground_state": {"method": "r²SCAN+rVV10", "program": "our DFT code", "energy_above_hull_meV_per_atom": 0, "magnetic_order": "none"}, "notes_on_the_results": {"notes": ["Charges from +1 to −1 were calculated, in a supercell of 96 atoms whose images lie 14.9 Å apart. There, at one mean-value k-point, away from Γ, VASP relaxed ten defect structures with PBEsol, and then, with r²SCAN+rVV10, the best at each charge that the defect held. A relaxation stops, often at its first step in the second functional, once it is predicted to gain under 4 meV more in the first or 8 meV in the second, and that gain is counted. One that runs out of steps may have up to 50 meV left. The size correction (after Kumagai and Oba) uses a static permittivity of 8.1 to 10.9 by axis. Of three sites it is on the one that is lowest at a charge of −1, by 0.75 and 0.96 eV in PBEsol. Its other charges were started only there, and on another site its levels may differ. Of the six sites that Se has, only three were calculated.", "VASP then ran HSE06 on three of the defect's structures and on the perfect cell, with the atoms held. Those are the states that were stable in r²SCAN or might become so, and the hybrid hasn't tested any other charge. The valence-band top is the perfect cell's highest level, moved by r²SCAN's step from its k-point to the true top, and the gap of 2.1 eV is HSE06's by our DFT code.", "As the Fermi level rises through the gap, the defect's charge goes from 0 to −1. (0/−1) lies 0.51 eV above the valence-band top and 1.63 eV below the conduction-band bottom. No positive state was found to be stable in the gap (though the crossing (+1/0) lies only 0.03 eV inside the valence band).", "Counting from the valence-band top, the study from r²SCAN+rVV10's energies, in the same gap, has (0/−1) at 0.59 eV. Not all of that study's levels are settled.", "At a charge of −1, it has 2 As at 1.83 Å and 2 Rb at 3.00 to 3.49 Å, where Se had 2 As at 2.45 Å and 2 Rb at 3.46 Å, and lies 0.5 Å off the site. At a charge of 0, with one unpaired electron, it has 2 As at 1.82 to 1.85 Å and 2 Rb at 3.05 to 3.57 Å, where Se had 2 As at 2.45 Å and 2 Rb at 3.46 Å, and lies 0.5 Å off the site."], "on_the_method": {"known_error": "Only two deep acceptors' levels were checked, which were 0.06 and 0.13 eV deeper than measured."}}, "run_times": {"this_property": ["Our DFT code, r²SCAN single point, 2 runs (48 atoms): 16 s (12 k-points) and 36 s (32 k-points) on 16 vCPUs (Intel Xeon).", "Our DFT code, r²SCAN single point with band energies, 4 runs (48 atoms): from 36 s (18 k-points, bands at 4 k-points) to 1.9 min (12 k-points, bands at 43 k-points) on 16 vCPUs, summing to 4.4 min.", "Our DFT code, HSE06 single point with band energies (48 atoms, 4 k-points, bands at 3 k-points): 3.0 h on 32 vCPUs (Intel Xeon).", "Our DFT code, r²SCAN DFPT Γ-point phonons, permittivity and Born charges with their ground state (48 atoms, 12 k-points, further k-points of its own for the field's response): 9.8 min on 16 vCPUs (Intel Xeon).", "pydefect, finite-size charge corrections, 21 runs: 2 to 4 s each on 4 vCPUs, summing to 49 s.", "Its runs, timed or not, include those on the perfect crystal, and the semilocal search for the defect's structures."]}}